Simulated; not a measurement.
{"series": "Crystals in Pm-3m with 3 Pt and 1 X in the primitive cell: Hall coefficients", "what_changes": "the element X, and at times its site or the structure's type", "about": "These values are gathered from the members' own records, and the series may have further members that aren't given here. A pair of members is compared in the methods that have both. The methods disagree on it if two put it in opposite orders, each by more than any stated margin, and it's otherwise too close to tell if one is within that margin. Signs are counted likewise. A percentage is null where the mean size is within the margin. Agreement between methods doesn't show that they're right.", "quantities": [{"quantity": "the mean weak-field Hall coefficient at 295 K, for equal mean free paths, in 1e-10 m³/C", "methods_and_checks": ["Plane-wave PAW DFT, on perfect crystals at zero pressure, some of which may really be disordered, or stable only at another pressure or temperature. The main method is r²SCAN. Every method takes the main one's 0 K lattice. The transport is semiclassical, and the scattering isn't calculated: all states are assumed to have equal paths. The mean is a third of the Hall tensor's trace, and is negative for electrons. Our Hall coefficients missed their lab check, which was fixed beforehand for equal paths. In 15 nonmagnetic compounds at room temperature, two of them silicides and none an aluminide, the main method's differed from the measured ones by a median 59%, with one sign wrong, and 5 of 14 elements' signs were wrong too. For equal times the compounds' differed by 57%, with no sign wrong. With the phonons' own scattering they differed by 39%, with no sign wrong, in the 14 that gave a value. Most of the measurements are of films or were read off figures, and three doubtful ones were left out. Other studies of three of our worst misses, which we looked for only afterwards, differ from those used by up to tenfold and lie nearer to ours, so these figures may overstate our errors up to twofold."], "members": [{"member": "Pt3Al (Pm-3m)", "note": "In HSE06 the program warned of a possible lower state, with a gap or unpaired spins, though true metals can get that warning too. None was searched for. Its lattice has imaginary harmonic phonons at 295 K in r²SCAN, PBEsol and RPBE, of up to 4.3i meV. Whether the real crystal keeps this structure wasn't calculated.", "r²SCAN": 1.96, "PBEsol": 1.94, "LAK": 2.08, "HSE06": 1.96, "r²SCAN with spin–orbit coupling": 2.17}, {"member": "ScPt3 (Pm-3m)", "note": "In HSE06 the program warned of a possible lower state, with a gap or unpaired spins, though true metals can get that warning too. None was searched for.", "r²SCAN": 2.9, "PBEsol": 2.72, "LAK": 2.94, "HSE06": 3.44, "r²SCAN with spin–orbit coupling": 2.44}, {"member": "TiPt3 (Pm-3m)", "note": "The mean Hall coefficient's sign depends on the scattering: r²SCAN's for equal paths is the opposite of that for equal times and the phonons' own scattering in r²SCAN, PBEsol and RPBE, and so may be wrong. At 0 K, finer settings move r²SCAN's Hall tensor for equal paths and times by over 5% of its largest component. In r²SCAN its bands' parts of the mean Hall coefficient for equal paths nearly cancel, so unequal scattering could change even its sign. In r²SCAN, PBEsol and LAK the Hall tensor's terms change sharply with energy, which our row of energies may not resolve, so at 295 K it may be 10% off or more. ", "r²SCAN": -0.952, "PBEsol": -0.379, "LAK": -1.29, "HSE06": -26.6, "r²SCAN with spin–orbit coupling": -8.59}, {"member": "Pt3Zn (Pm-3m)", "note": "In HSE06 the program warned of a possible lower state, with a gap or unpaired spins, though true metals can get that warning too. None was searched for.", "r²SCAN": 0.614, "PBEsol": 0.568, "LAK": 0.663, "HSE06": 0.276, "r²SCAN with spin–orbit coupling": 0.032}, {"member": "Pt3Ga (Pm-3m)", "note": "Its lattice has imaginary harmonic phonons at 295 K in r²SCAN, PBEsol and RPBE, of up to 5.1i meV. Whether the real crystal keeps this structure wasn't calculated. In PBEsol the program warned that its phonons hadn't converged with their meshes.", "r²SCAN": 2.24, "PBEsol": 2.01, "LAK": 2.35, "HSE06": 2.01, "r²SCAN with spin–orbit coupling": 1.57}, {"member": "YPt3 (Pm-3m)", "note": "In HSE06 the program warned of a possible lower state, with a gap or unpaired spins, though true metals can get that warning too. None was searched for.", "r²SCAN": 3.04, "PBEsol": 3.22, "LAK": 2.99, "HSE06": 2.71, "r²SCAN with spin–orbit coupling": 2.98}, {"member": "ZrPt3 (Pm-3m)", "note": "The mean Hall coefficient's sign depends on the scattering: r²SCAN's for equal paths is the opposite of that for equal times and the phonons' own scattering in r²SCAN, PBEsol and RPBE, and so may be wrong.", "r²SCAN": -31.3, "PBEsol": -31.7, "LAK": -30.6, "HSE06": -19.8, "r²SCAN with spin–orbit coupling": -33.9}, {"member": "Pt3Ag (Pm-3m)", "r²SCAN": -0.81, "PBEsol": -0.658, "LAK": -0.812, "HSE06": -1.13, "r²SCAN with spin–orbit coupling": -0.39}, {"member": "Pt3In (Pm-3m)", "note": "In HSE06 the program warned of a possible lower state, with a gap or unpaired spins, though true metals can get that warning too. None was searched for.", "r²SCAN": 2.48, "PBEsol": 2.33, "LAK": 2.65, "HSE06": 2.86, "r²SCAN with spin–orbit coupling": 3.0}, {"member": "Pt3Sn (Pm-3m)", "note": "Its lattice has imaginary harmonic phonons at 295 K in r²SCAN, PBEsol and RPBE, of up to 2.2i meV. Whether the real crystal keeps this structure wasn't calculated. In PBEsol the program warned that its phonons hadn't converged with their meshes. The mean Hall coefficient's sign depends on the scattering: r²SCAN's for equal paths is the opposite of that for equal times, and so may be wrong. In r²SCAN its bands' parts of the mean Hall coefficient for equal paths nearly cancel, so unequal scattering could change even its sign.", "r²SCAN": 2.97, "PBEsol": 2.78, "LAK": 3.1, "HSE06": 4.05, "r²SCAN with spin–orbit coupling": 14.3}, {"member": "LuPt3 (Pm-3m)", "note": "In HSE06 the program warned of a possible lower state, with a gap or unpaired spins, though true metals can get that warning too. None was searched for.", "r²SCAN": 3.28, "PBEsol": 3.23, "LAK": 3.27, "HSE06": 3.13, "r²SCAN with spin–orbit coupling": 2.74}], "agreement": {"margin": 0.05, "all methods": {"on_each_member's_sign": {"agree": 10, "disagree": 0, "too_close_to_tell": 1}, "on_each_pair's_order": {"agree": 44, "disagree": 11}}, "PBEsol against r²SCAN": {"on_each_member's_sign": {"agree": 11, "disagree": 0}, "on_each_pair's_order": {"agree": 53, "disagree": 1, "too_close_to_tell": 1}, "mean_difference": -0.0328, "mean_absolute_difference_as_percent_of_the_mean_size": 4.1, "mean_absolute_difference_in_changes_between_members_as_percent_of_their_mean_size": 3.9}, "LAK against r²SCAN": {"on_each_member's_sign": {"agree": 11, "disagree": 0}, "on_each_pair's_order": {"agree": 53, "disagree": 1, "too_close_to_tell": 1}, "mean_difference": 0.0835, "mean_absolute_difference_as_percent_of_the_mean_size": 3.3, "mean_absolute_difference_in_changes_between_members_as_percent_of_their_mean_size": 3.3}, "HSE06 against r²SCAN": {"on_each_member's_sign": {"agree": 11, "disagree": 0}, "on_each_pair's_order": {"agree": 48, "disagree": 6, "too_close_to_tell": 1}, "mean_difference": -1.23, "mean_absolute_difference_as_percent_of_the_mean_size": 77.1, "mean_absolute_difference_in_changes_between_members_as_percent_of_their_mean_size": 95.3}, "r²SCAN with spin–orbit coupling against r²SCAN": {"on_each_member's_sign": {"agree": 10, "disagree": 0, "too_close_to_tell": 1}, "on_each_pair's_order": {"agree": 48, "disagree": 6, "too_close_to_tell": 1}, "mean_difference": -0.00636, "mean_absolute_difference_as_percent_of_the_mean_size": 47.6, "mean_absolute_difference_in_changes_between_members_as_percent_of_their_mean_size": 54.9}}}, {"quantity": "the mean weak-field Hall coefficient at 295 K, for equal relaxation times, in 1e-10 m³/C", "methods_and_checks": ["Plane-wave PAW DFT, on perfect crystals at zero pressure, some of which may really be disordered, or stable only at another pressure or temperature. The main method is r²SCAN. Every method takes the main one's 0 K lattice. The transport is semiclassical, and the scattering isn't calculated: all states are assumed to have equal times. The mean is a third of the Hall tensor's trace, and is negative for electrons. Our Hall coefficients missed their lab check, which was fixed beforehand for equal paths. In 15 nonmagnetic compounds at room temperature, two of them silicides and none an aluminide, the main method's differed from the measured ones by a median 59%, with one sign wrong, and 5 of 14 elements' signs were wrong too. For equal times the compounds' differed by 57%, with no sign wrong. With the phonons' own scattering they differed by 39%, with no sign wrong, in the 14 that gave a value. Most of the measurements are of films or were read off figures, and three doubtful ones were left out. Other studies of three of our worst misses, which we looked for only afterwards, differ from those used by up to tenfold and lie nearer to ours, so these figures may overstate our errors up to twofold."], "members": [{"member": "Pt3Al (Pm-3m)", "note": "In HSE06 the program warned of a possible lower state, with a gap or unpaired spins, though true metals can get that warning too. None was searched for. Its lattice has imaginary harmonic phonons at 295 K in r²SCAN, PBEsol and RPBE, of up to 4.3i meV. Whether the real crystal keeps this structure wasn't calculated.", "r²SCAN": 1.9, "PBEsol": 1.63, "LAK": 2.0, "HSE06": 1.85, "r²SCAN with spin–orbit coupling": 0.891}, {"member": "ScPt3 (Pm-3m)", "note": "In HSE06 the program warned of a possible lower state, with a gap or unpaired spins, though true metals can get that warning too. None was searched for.", "r²SCAN": 2.11, "PBEsol": 2.0, "LAK": 2.15, "HSE06": 2.34, "r²SCAN with spin–orbit coupling": 2.12}, {"member": "TiPt3 (Pm-3m)", "note": "The mean Hall coefficient's sign depends on the scattering: r²SCAN's for equal paths is the opposite of that for equal times and the phonons' own scattering in r²SCAN, PBEsol and RPBE, and so may be wrong. At 0 K, finer settings move r²SCAN's Hall tensor for equal paths and times by over 5% of its largest component. In r²SCAN its bands' parts of the mean Hall coefficient for equal paths nearly cancel, so unequal scattering could change even its sign. In r²SCAN, PBEsol and LAK the Hall tensor's terms change sharply with energy, which our row of energies may not resolve, so at 295 K it may be 10% off or more. ", "r²SCAN": 12.9, "PBEsol": 13.5, "LAK": 13.2, "HSE06": 9.52, "r²SCAN with spin–orbit coupling": 6.32}, {"member": "Pt3Zn (Pm-3m)", "note": "In HSE06 the program warned of a possible lower state, with a gap or unpaired spins, though true metals can get that warning too. None was searched for.", "r²SCAN": 0.763, "PBEsol": 0.886, "LAK": 0.697, "HSE06": 0.682, "r²SCAN with spin–orbit coupling": 0.601}, {"member": "Pt3Ga (Pm-3m)", "note": "Its lattice has imaginary harmonic phonons at 295 K in r²SCAN, PBEsol and RPBE, of up to 5.1i meV. Whether the real crystal keeps this structure wasn't calculated. In PBEsol the program warned that its phonons hadn't converged with their meshes.", "r²SCAN": 0.924, "PBEsol": 0.148, "LAK": 1.42, "HSE06": 1.1, "r²SCAN with spin–orbit coupling": 0.439}, {"member": "YPt3 (Pm-3m)", "note": "In HSE06 the program warned of a possible lower state, with a gap or unpaired spins, though true metals can get that warning too. None was searched for.", "r²SCAN": 2.19, "PBEsol": 2.42, "LAK": 2.1, "HSE06": 2.03, "r²SCAN with spin–orbit coupling": 2.2}, {"member": "ZrPt3 (Pm-3m)", "note": "The mean Hall coefficient's sign depends on the scattering: r²SCAN's for equal paths is the opposite of that for equal times and the phonons' own scattering in r²SCAN, PBEsol and RPBE, and so may be wrong.", "r²SCAN": 24.7, "PBEsol": 24.4, "LAK": 24.6, "HSE06": 25.5, "r²SCAN with spin–orbit coupling": 28.2}, {"member": "Pt3Ag (Pm-3m)", "r²SCAN": -1.83, "PBEsol": -1.33, "LAK": -2.07, "HSE06": -1.7, "r²SCAN with spin–orbit coupling": -0.644}, {"member": "Pt3In (Pm-3m)", "note": "In HSE06 the program warned of a possible lower state, with a gap or unpaired spins, though true metals can get that warning too. None was searched for.", "r²SCAN": 2.63, "PBEsol": 2.56, "LAK": 2.68, "HSE06": 2.67, "r²SCAN with spin–orbit coupling": 2.69}, {"member": "Pt3Sn (Pm-3m)", "note": "Its lattice has imaginary harmonic phonons at 295 K in r²SCAN, PBEsol and RPBE, of up to 2.2i meV. Whether the real crystal keeps this structure wasn't calculated. In PBEsol the program warned that its phonons hadn't converged with their meshes. The mean Hall coefficient's sign depends on the scattering: r²SCAN's for equal paths is the opposite of that for equal times, and so may be wrong. In r²SCAN its bands' parts of the mean Hall coefficient for equal paths nearly cancel, so unequal scattering could change even its sign.", "r²SCAN": -6.21, "PBEsol": -5.61, "LAK": -6.69, "HSE06": -9.18, "r²SCAN with spin–orbit coupling": 3.96}, {"member": "LuPt3 (Pm-3m)", "note": "In HSE06 the program warned of a possible lower state, with a gap or unpaired spins, though true metals can get that warning too. None was searched for.", "r²SCAN": 2.4, "PBEsol": 2.54, "LAK": 2.4, "HSE06": 2.48, "r²SCAN with spin–orbit coupling": 2.37}], "agreement": {"margin": 0.05, "all methods": {"on_each_member's_sign": {"agree": 10, "disagree": 1}, "on_each_pair's_order": {"agree": 44, "disagree": 10, "too_close_to_tell": 1}}, "PBEsol against r²SCAN": {"on_each_member's_sign": {"agree": 11, "disagree": 0}, "on_each_pair's_order": {"agree": 53, "disagree": 1, "too_close_to_tell": 1}, "mean_difference": 0.0606, "mean_absolute_difference_as_percent_of_the_mean_size": 6.4, "mean_absolute_difference_in_changes_between_members_as_percent_of_their_mean_size": 6.2}, "LAK against r²SCAN": {"on_each_member's_sign": {"agree": 11, "disagree": 0}, "on_each_pair's_order": {"agree": 54, "disagree": 0, "too_close_to_tell": 1}, "mean_difference": 0.000909, "mean_absolute_difference_as_percent_of_the_mean_size": 3.4, "mean_absolute_difference_in_changes_between_members_as_percent_of_their_mean_size": 3.6}, "HSE06 against r²SCAN": {"on_each_member's_sign": {"agree": 11, "disagree": 0}, "on_each_pair's_order": {"agree": 54, "disagree": 1}, "mean_difference": -0.471, "mean_absolute_difference_as_percent_of_the_mean_size": 13.8, "mean_absolute_difference_in_changes_between_members_as_percent_of_their_mean_size": 15.9}, "r²SCAN with spin–orbit coupling against r²SCAN": {"on_each_member's_sign": {"agree": 10, "disagree": 1}, "on_each_pair's_order": {"agree": 46, "disagree": 9}, "mean_difference": 0.606, "mean_absolute_difference_as_percent_of_the_mean_size": 39.6, "mean_absolute_difference_in_changes_between_members_as_percent_of_their_mean_size": 48.3}}}, {"quantity": "the mean weak-field Hall coefficient at 295 K, for the phonons' own scattering, in 1e-10 m³/C", "methods_and_checks": ["Plane-wave PAW DFT, on perfect crystals at zero pressure, some of which may really be disordered, or stable only at another pressure or temperature. The main method is r²SCAN. The linearised Boltzmann equation was solved at 295 K, at each functional's own 0 K lattice and without spin–orbit coupling, with harmonic phonons and their couplings from density-functional perturbation theory. It leaves out thermal expansion, anharmonicity, defects and all other scattering. The mean is a third of the Hall tensor's trace, and is negative for electrons. Our Hall coefficients missed their lab check, which was fixed beforehand for equal paths. In 15 nonmagnetic compounds at room temperature, two of them silicides and none an aluminide, the main method's differed from the measured ones by a median 59%, with one sign wrong, and 5 of 14 elements' signs were wrong too. For equal times the compounds' differed by 57%, with no sign wrong. With the phonons' own scattering they differed by 39%, with no sign wrong, in the 14 that gave a value. Most of the measurements are of films or were read off figures, and three doubtful ones were left out. Other studies of three of our worst misses, which we looked for only afterwards, differ from those used by up to tenfold and lie nearer to ours, so these figures may overstate our errors up to twofold."], "members": [{"member": "Pt3Al (Pm-3m)", "note": "In HSE06 the program warned of a possible lower state, with a gap or unpaired spins, though true metals can get that warning too. None was searched for. Its lattice has imaginary harmonic phonons at 295 K in r²SCAN, PBEsol and RPBE, of up to 4.3i meV. Whether the real crystal keeps this structure wasn't calculated. There's no value in r²SCAN, PBEsol and RPBE."}, {"member": "ScPt3 (Pm-3m)", "note": "In HSE06 the program warned of a possible lower state, with a gap or unpaired spins, though true metals can get that warning too. None was searched for.", "r²SCAN": 2.47, "PBEsol": 2.35, "RPBE": 2.52}, {"member": "TiPt3 (Pm-3m)", "r²SCAN": 30.5, "PBEsol": 29.0, "RPBE": 30.5}, {"member": "Pt3Zn (Pm-3m)", "note": "In HSE06 the program warned of a possible lower state, with a gap or unpaired spins, though true metals can get that warning too. None was searched for.", "r²SCAN": 0.815, "PBEsol": 0.88, "RPBE": 0.868}, {"member": "Pt3Ga (Pm-3m)", "note": "Its lattice has imaginary harmonic phonons at 295 K in r²SCAN, PBEsol and RPBE, of up to 5.1i meV. Whether the real crystal keeps this structure wasn't calculated. In PBEsol the program warned that its phonons hadn't converged with their meshes. There's no value in r²SCAN, PBEsol and RPBE."}, {"member": "YPt3 (Pm-3m)", "note": "In HSE06 the program warned of a possible lower state, with a gap or unpaired spins, though true metals can get that warning too. None was searched for.", "r²SCAN": 2.59, "PBEsol": 2.81, "RPBE": 2.65}, {"member": "ZrPt3 (Pm-3m)", "r²SCAN": 36.0, "PBEsol": 39.4, "RPBE": 38.7}, {"member": "Pt3Ag (Pm-3m)", "r²SCAN": -1.89, "PBEsol": -1.34, "RPBE": -1.77}, {"member": "Pt3In (Pm-3m)", "note": "In HSE06 the program warned of a possible lower state, with a gap or unpaired spins, though true metals can get that warning too. None was searched for.", "r²SCAN": 3.72, "PBEsol": 3.49, "RPBE": 3.81}, {"member": "Pt3Sn (Pm-3m)", "note": "Its lattice has imaginary harmonic phonons at 295 K in r²SCAN, PBEsol and RPBE, of up to 2.2i meV. Whether the real crystal keeps this structure wasn't calculated. In PBEsol the program warned that its phonons hadn't converged with their meshes. There's no value in r²SCAN, PBEsol and RPBE."}, {"member": "LuPt3 (Pm-3m)", "note": "In HSE06 the program warned of a possible lower state, with a gap or unpaired spins, though true metals can get that warning too. None was searched for.", "r²SCAN": 2.65, "PBEsol": 2.78, "RPBE": 2.75}], "agreement": {"margin": 0.05, "all methods": {"on_each_member's_sign": {"agree": 8, "disagree": 0}, "on_each_pair's_order": {"agree": 27, "disagree": 0, "too_close_to_tell": 1}}, "PBEsol against r²SCAN": {"on_each_member's_sign": {"agree": 8, "disagree": 0}, "on_each_pair's_order": {"agree": 27, "disagree": 0, "too_close_to_tell": 1}, "mean_difference": 0.314, "mean_absolute_difference_as_percent_of_the_mean_size": 7.7, "mean_absolute_difference_in_changes_between_members_as_percent_of_their_mean_size": 9.4}, "RPBE against r²SCAN": {"on_each_member's_sign": {"agree": 8, "disagree": 0}, "on_each_pair's_order": {"agree": 28, "disagree": 0}, "mean_difference": 0.397, "mean_absolute_difference_as_percent_of_the_mean_size": 3.9, "mean_absolute_difference_in_changes_between_members_as_percent_of_their_mean_size": 4.7}}}, {"quantity": "the transverse magnetoresistance at 295 K, in 10 T and for a path of 10 nm, in %", "methods_and_checks": ["Plane-wave PAW DFT, on perfect crystals at zero pressure, some of which may really be disordered, or stable only at another pressure or temperature. The main method is r²SCAN. Every method takes the main one's 0 K lattice. The transport is semiclassical, and the scattering isn't calculated: all states are assumed to have equal paths. It's a mean over three axes at right angles, and has no lab check."], "members": [{"member": "Pt3Al (Pm-3m)", "note": "In HSE06 the program warned of a possible lower state, with a gap or unpaired spins, though true metals can get that warning too. None was searched for. Its lattice has imaginary harmonic phonons at 295 K in r²SCAN, PBEsol and RPBE, of up to 4.3i meV. Whether the real crystal keeps this structure wasn't calculated.", "r²SCAN": 0.65, "PBEsol": 0.71, "LAK": 0.69, "HSE06": 0.6, "r²SCAN with spin–orbit coupling": 0.62}, {"member": "ScPt3 (Pm-3m)", "note": "In HSE06 the program warned of a possible lower state, with a gap or unpaired spins, though true metals can get that warning too. None was searched for.", "r²SCAN": 0.91, "PBEsol": 0.88, "LAK": 0.91, "HSE06": 0.91, "r²SCAN with spin–orbit coupling": 0.62}, {"member": "TiPt3 (Pm-3m)", "r²SCAN": 2.5, "PBEsol": 2.5, "LAK": 2.6, "HSE06": 1.3, "r²SCAN with spin–orbit coupling": 1.8}, {"member": "Pt3Zn (Pm-3m)", "note": "In HSE06 the program warned of a possible lower state, with a gap or unpaired spins, though true metals can get that warning too. None was searched for.", "r²SCAN": 0.87, "PBEsol": 0.85, "LAK": 0.91, "HSE06": 0.8, "r²SCAN with spin–orbit coupling": 0.86}, {"member": "Pt3Ga (Pm-3m)", "note": "Its lattice has imaginary harmonic phonons at 295 K in r²SCAN, PBEsol and RPBE, of up to 5.1i meV. Whether the real crystal keeps this structure wasn't calculated. In PBEsol the program warned that its phonons hadn't converged with their meshes.", "r²SCAN": 0.85, "PBEsol": 1.0, "LAK": 0.8, "HSE06": 0.71, "r²SCAN with spin–orbit coupling": 0.55}, {"member": "YPt3 (Pm-3m)", "note": "In HSE06 the program warned of a possible lower state, with a gap or unpaired spins, though true metals can get that warning too. None was searched for.", "r²SCAN": 0.88, "PBEsol": 0.88, "LAK": 0.92, "HSE06": 0.99, "r²SCAN with spin–orbit coupling": 0.74}, {"member": "ZrPt3 (Pm-3m)", "r²SCAN": 1.2, "PBEsol": 1.2, "LAK": 1.2, "HSE06": 0.94, "r²SCAN with spin–orbit coupling": 1.3}, {"member": "Pt3Ag (Pm-3m)", "r²SCAN": 2.5, "PBEsol": 2.7, "LAK": 2.4, "HSE06": 2.5, "r²SCAN with spin–orbit coupling": 2.0}, {"member": "Pt3In (Pm-3m)", "note": "In HSE06 the program warned of a possible lower state, with a gap or unpaired spins, though true metals can get that warning too. None was searched for.", "r²SCAN": 0.67, "PBEsol": 0.66, "LAK": 0.75, "HSE06": 0.74, "r²SCAN with spin–orbit coupling": 0.64}, {"member": "Pt3Sn (Pm-3m)", "note": "Its lattice has imaginary harmonic phonons at 295 K in r²SCAN, PBEsol and RPBE, of up to 2.2i meV. Whether the real crystal keeps this structure wasn't calculated. In PBEsol the program warned that its phonons hadn't converged with their meshes.", "r²SCAN": 0.85, "PBEsol": 0.84, "LAK": 0.87, "HSE06": 0.95, "r²SCAN with spin–orbit coupling": 1.5}, {"member": "LuPt3 (Pm-3m)", "note": "In HSE06 the program warned of a possible lower state, with a gap or unpaired spins, though true metals can get that warning too. None was searched for.", "r²SCAN": 0.88, "PBEsol": 0.88, "LAK": 0.88, "HSE06": 0.85, "r²SCAN with spin–orbit coupling": 0.63}], "agreement": {"margin": 0.01, "all methods": {"on_each_member's_sign": {"agree": 11, "disagree": 0}, "on_each_pair's_order": {"agree": 30, "disagree": 20, "too_close_to_tell": 5}}, "PBEsol against r²SCAN": {"on_each_member's_sign": {"agree": 11, "disagree": 0}, "on_each_pair's_order": {"agree": 42, "disagree": 5, "too_close_to_tell": 8}, "mean_difference": 0.0309, "mean_absolute_difference_as_percent_of_the_mean_size": 3.8, "mean_absolute_difference_in_changes_between_members_as_percent_of_their_mean_size": 11.6}, "LAK against r²SCAN": {"on_each_member's_sign": {"agree": 11, "disagree": 0}, "on_each_pair's_order": {"agree": 47, "disagree": 0, "too_close_to_tell": 8}, "mean_difference": 0.0155, "mean_absolute_difference_as_percent_of_the_mean_size": 3.7, "mean_absolute_difference_in_changes_between_members_as_percent_of_their_mean_size": 9.9}, "HSE06 against r²SCAN": {"on_each_member's_sign": {"agree": 11, "disagree": 0}, "on_each_pair's_order": {"agree": 43, "disagree": 6, "too_close_to_tell": 6}, "mean_difference": -0.134, "mean_absolute_difference_as_percent_of_the_mean_size": 15.9, "mean_absolute_difference_in_changes_between_members_as_percent_of_their_mean_size": 49.6}, "r²SCAN with spin–orbit coupling against r²SCAN": {"on_each_member's_sign": {"agree": 11, "disagree": 0}, "on_each_pair's_order": {"agree": 36, "disagree": 10, "too_close_to_tell": 9}, "mean_difference": -0.136, "mean_absolute_difference_as_percent_of_the_mean_size": 23.5, "mean_absolute_difference_in_changes_between_members_as_percent_of_their_mean_size": 60.6}}}]}